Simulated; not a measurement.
{"formula": "Ca6Au2S", "space_group": "P2_1/c", "property": "plasma frequency and Fermi velocity", "method": {"name": "r²SCAN", "program": "The DFT code and BoltzTraP2 26.3.1", "known_error": "In our tests on 28 metals, its plasma frequencies missed the measured ones by 13% in the median and were mostly too high, most of all in the magnets Fe and FeSn, at 1.7 and 2.6 times the measured."}, "notes": ["BoltzTraP2 interpolated the bands from 2108 irreducible k-points. The sums over the Fermi surface are at 300 K, without spin–orbit coupling. The plasma frequency is Drude's, unscreened. All electrons are taken to have one mean free path λ, which isn't calculated. Correlations that make electrons heavier are left out."], "values": {"plasma_frequency_eV": 2.41, "rms_fermi_velocity_1e5_m_per_s": 3.24, "resistivity_times_mean_free_path_1e-16_ohm_m2": 29.4, "lowest_plasma_frequency_eV": 2.18, "highest_plasma_frequency_eV": 2.54, "resistivity_times_mean_free_path_along_best_axis_1e-16_ohm_m2": 26.6, "resistivity_times_mean_free_path_along_worst_axis_1e-16_ohm_m2": 33.4}, "structure": {"cell": {"a": 6.945, "b": 7.709, "c": 12.142, "beta": 122.19}, "sites": [["Ca", "4e", 0.0994, 0.0452, 0.2492], ["Ca", "4e", 0.24, 0.6825, 0.0734], ["Ca", "4e", 0.3904, 0.1814, 0.0639], ["Au", "4e", 0.3109, 0.1101, 0.7657], ["S", "2a", 0, 0, 0]], "relaxed_in": "r²SCAN", "starting_structure": "a calculated one from the Alexandria database"}, "ground_state": {"method": "r²SCAN", "program": "dft", "energy_above_hull_meV_per_atom": 82, "magnetic_order": "none"}, "notes_on_the_results": {"notes": ["The plasma frequency is 2.54 eV at 12° from c, 2.48 along b and 2.18 at 12° from the normal to the bc plane, with a root mean square of 2.41. On their own k-mesh, these sums have 0.65 states per eV and atom at the Fermi level.", "The resistivity times λ is 26.6 × 10⁻¹⁶ Ω m² at 15° from the normal to the ab plane, 29.0 along b and 33.4 at 15° from a, with a harmonic mean of 29.4."]}, "run_times": {"this_property": ["r²SCAN single point with band energies, 11 runs (18 atoms, 90 k-points): from 23 s (bands at 45 k-points) to 2.7 min (bands at 826 k-points) on 16 vCPUs (Intel Xeon), summing to 15 min.", "BoltzTraP2, band interpolation and Boltzmann transport, 5 runs (18 atoms): from 2 s (8 bands, 292 irreducible k-points) to 25 s (9 bands, 2,108 irreducible k-points) on 4 vCPUs (AMD EPYC), summing to 38 s.", "Together these used 4.1 vCPU-hours."]}}